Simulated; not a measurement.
{"formula": "Nb2NiIr", "space_group": "P4/mmm", "property": "relaxed structure and formation energy", "method": {"name": "r²SCAN", "program": "dft", "known_error": "On alloys and other crystals with few anions or none in our tests, it missed measured formation enthalpies by 0.05 eV per atom and volumes by 1.5% on average. Its competing phases and elements may have used any of our builds. Put on one zero, their energies agreed within 0.13 meV per atom in nine of ten, but about one magnetic run in fifty ended in another state."}, "notes": ["A learned potential took the relaxation's first steps, and DFT finished it. No distortion of lower symmetry was looked for, except any that an order of spins or orbitals brings, so the crystal may be unstable against one.", "The values with spin–orbit coupling rest on a further run, with no atom moved. All the others leave it out.", "The hull is built from a list of measured and predicted phases of these elements, in the same method. Most of those were relaxed by a learned potential and then loosely by DFT, which in a few left the potential's cell as it was.", "In our tests the cohesive energies of 22 transition metals missed by 0.4 eV per atom on average, and a compound carries its elements' errors in proportion.", "The states at the Fermi level are averaged over about 0.1 eV.", "The formation energy is relative to bcc Nb, ferromagnetic fcc Ni and fcc Ir.", "Our list of phases has no other structure of this formula, so none was compared."], "values": {"formation_energy_eV_per_atom": -0.383, "energy_above_hull_meV_per_atom": 79, "cohesive_energy_eV_per_atom": 6.54, "band_gap_eV": 0.0, "states_at_fermi_level_per_eV_per_atom": 0.76, "unenhanced_sommerfeld_coefficient_mJ_per_K2_per_mol_of_atoms": 1.8, "density_g_per_cm3": 12.11, "volume_Å3_per_atom": 14.96, "magnetic_order": "none", "formation_energy_with_spin_orbit_eV_per_atom": -0.385, "band_gap_with_spin_orbit_eV": 0.0, "states_at_fermi_level_with_spin_orbit_per_eV_per_atom": 0.77, "dimensions_of_bonding": 3, "is_polar": false, "nearest_neighbours_Å": {"Nb–Ir": 2.76, "Nb–Ni": 2.76}, "neighbours": {"Nb": "4 Ni at 2.76 Å, 4 Ir at 2.76 Å and 4 Nb at 2.77 Å [cuboctahedron]", "Ni": "8 Nb at 2.76 Å and 4 Ir at 2.77 Å [cuboctahedron]", "Ir": "8 Nb at 2.76 Å and 4 Ni at 2.77 Å [cuboctahedron]"}, "shortest_distances_of_other_pairs_Å": {"Ni–Ni": 3.89, "Ir–Ir": 3.89}, "lowest_mixture_of_other_formulas": [{"formula": "Nb3Ir", "space_group": "Pm-3n", "share_of_atoms": 0.5, "formation_energy_eV_per_atom": -0.487, "structure_is_from": "the Materials Project"}, {"formula": "NbNi2Ir", "space_group": "Cmcm", "share_of_atoms": 0.5, "formation_energy_eV_per_atom": -0.436, "structure_is_from": "OQMD"}], "energy_above_that_mixture_meV_per_atom": 79}, "structure": {"cell": {"a": 3.922, "c": 3.892}, "sites": [["Nb", "2e", 0, 0.5, 0.5], ["Ni", "1a", 0, 0, 0], ["Ir", "1c", 0.5, 0.5, 0]], "relaxed_in": "r²SCAN", "before_relaxation": {"source": "a calculated one from the Alexandria database", "space_group": "P4/mmm", "cell": {"a": 3.953, "c": 3.931}, "sites": [["Nb", "2e", 0, 0.5, 0.5], ["Ni", "1a", 0, 0, 0], ["Ir", "1c", 0.5, 0.5, 0]]}}, "notes_on_the_results": {"notes": ["No lower state came from starting with parallel or opposed spins."]}, "run_times": {"relaxation_and_ground_state": ["The learned potential PET-OMat, first guess at the structure, which DFT may not use (4 atoms): 8 s on 4 vCPUs (AMD EPYC).", "r²SCAN single point, 17 runs: from 6 s (4 atoms, 128 k-points, spin-polarised) to 28 s (8 atoms, 320 k-points, spin-polarised, light settings) on 4 vCPUs, summing to 3.3 min.", "r²SCAN relaxation (4 atoms, 588 k-points, 5 steps): 7 s on 4 vCPUs (AMD EPYC).", "r²SCAN relaxation (4 atoms, 3,528 k-points, 5 steps): 11 s on 16 vCPUs (AMD EPYC).", "r²SCAN single point with band energies (4 atoms, 686 k-points, bands at 326 k-points): 14 s on 4 vCPUs (Intel Xeon).", "r²SCAN single point with density of states (4 atoms, 2,304 k-points): 15 s on 4 vCPUs (AMD EPYC).", "r²SCAN+SOC single point with density of states (4 atoms, 2,304 k-points): 16 s on 16 vCPUs (AMD EPYC).", "Together these used 23 vCPU-minutes."]}}